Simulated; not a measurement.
{"formula": "Fe2PtCu", "space_group": "P4/mmm", "property": "orbital make-up of the electronic states", "method": {"name": "r²SCAN, with Löwdin's projections of the states", "program": "our DFT code", "known_error": "In our tests on 61 crystals, our DFT code and VASP agreed within 0.05 eV on a centre and 1 point on a share nine times in ten, but another choice of orbitals often changes a share by 10 to 60% of itself, and typically moves a centre by 0.1 eV, or by 0.3 for an early metal's d and 0.7 for a metal's p."}, "notes": ["Our DFT code projects the states on free atoms' orbitals, made orthogonal by Löwdin's method, and our own script averages over energy, so counts and shares are approximate.", "A shell's centre is the mean energy of the middle 80% of its filled states, over all its element's atoms, and its marks are the means around their 10% and 90% points. Its count includes its share of the bonds, so a formally empty shell has one too.", "Energies are from the Fermi level, and states are counted down to −12 eV. A shell may have gaps between its marks, so its centre is a mean and needn't be a level. Weight in a distant band can pull a mark far out, and the centre too.", "Densities of states are of both spins, and are converged to about 5%, except beside narrow peaks and in dips. Those at the Fermi level are averaged over about 0.1 eV, so beside a steep edge they take in its tail.", "The rest of the states lies in shells that aren't named, such as most elements' outer s, or in no orbital, as between the atoms. Most metals' empty p shells aren't projected on, so their neighbours' counts and shares take in part of that weight.", "These states are calculated without spin–orbit coupling, which would split Pt 5d.", "The remaining notes are on the crystal's structure and ground state.", "r²SCAN puts the magnetic metals Cr, Fe and Co too low in energy beside many of their compounds, so one that has been made can seem unstable, most of all where that element is among its competing phases.", "r²SCAN can give a metal moments that are too large, or that the real one lacks, and can choose the wrong order."], "structure": {"cell": {"a": 3.651, "c": 3.853}, "sites": [["Fe", "2e", 0, 0.5, 0.5], ["Pt", "1a", 0, 0, 0], ["Cu", "1c", 0.5, 0.5, 0]], "relaxed_in": "r²SCAN", "starting_structure": "a calculated one from the Alexandria database"}, "values": {"filled_shells": {"Fe 3d": {"electrons_per_atom": 6.6, "centre_eV": -3.04, "lower_mark_eV": -5.3, "upper_mark_eV": -0.8}, "Pt 5d": {"electrons_per_atom": 9.1, "centre_eV": -4.02, "lower_mark_eV": -5.9, "upper_mark_eV": -1.7}, "Cu 3d": {"electrons_per_atom": 9.7, "centre_eV": -3.19, "lower_mark_eV": -5.0, "upper_mark_eV": -1.9}}, "states_at_the_fermi_level_per_eV_per_atom": 0.53, "mean_states_per_eV_per_atom_in_ranges_from_the_fermi_level": {"−1.5 to 0 eV": 0.8, "−0.3 to 0 eV": 0.52, "0 to 0.3 eV": 0.47, "0 to 1.5 eV": 0.67}, "shares_at_the_fermi_level_percent": {"Fe 3d": 63, "Pt 5d": 10, "Cu 3d": 8, "the rest": 20}, "states_at_the_fermi_level_per_eV_per_atom_of_its_element": {"Fe 3d": 0.67, "Pt 5d": 0.21, "Cu 3d": 0.16}}, "ground_state": {"method": "r²SCAN", "program": "our DFT code", "energy_above_hull_meV_per_atom": 27, "magnetic_order": "ferromagnetic"}, "notes_on_the_results": {"notes": ["Within 1.5 eV of the Fermi level the density of states, per eV and atom and averaged over about 0.1 eV, is highest (1.22) at −1.45 eV. Within 1.5 eV of the Fermi level it is lowest (0.42) at +0.25 eV."]}, "run_times": {"this_property": ["Our DFT code, r²SCAN single point with density of states (4 atoms, 900 k-points, 5,508-point k-mesh for the density of states, spin-polarised): 53 s on 4 vCPUs (AMD EPYC)."]}}